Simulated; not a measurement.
{"what": "The passage of one Pt atom through monolayer 1H-WSe₂ with no defect, at 4% biaxial tension.", "series": ["Metals through monolayer 1H-WSe₂ with no defect, at 4% biaxial tension (the metal changes)", "Pt through monolayer 1H-WSe₂ with no defect, under biaxial tension (the strain changes)"], "method": "Plane-wave PAW DFT in our DFT code, with a smooth cutoff about 570 eV, Gaussian smearing of 0.01 eV, a dipole correction and a search for lower electronic states at each minimum and top. Structures, and every value that names no other method, are from r²SCAN+rVV10 on Γ alone, at its own lattice constant. The values of HSE06+rVV10, rev-vdW-DF2, RPBE are single points at those structures, and not their own minima or saddles. HSE06's rVV10 has our DFT code's own fitted damping. RPBE has no dispersion. Each value under energies includes the change that r²SCAN+rVV10 gave on a Γ-centred 3×3 k-mesh. The periodic cell is neutral, with one guest, and the sheet free-standing, with no substrate, metal film or field. Energies are static, with no zero-point or thermal terms, and with collinear spin and no spin–orbit coupling.", "search": "The learned potential PET-MAD-S 1.6 proposed the structures: it dropped the atom on up to ten spots of each face (or of one, where they're alike) and put it at 16 random places in the sheet, all within 2.6 Å of the cell's middle, and relaxed 11 ways through, of which 3 had their minima relaxed in DFT. The minima and tops given here were then relaxed in r²SCAN+rVV10, with every atom free and the cell fixed, the tops by a climbing elastic band. The atom was also dropped on any of the usual sites that those lacked in r²SCAN+rVV10 itself. The path is the lowest over all those hops, which may be joined through copies by symmetry. Hops that looked far lower than the highest weren't climbed. No path was tried on which the atom stays behind in place of one of the sheet's, so a lower route may exist. The landings and the path were chosen on the coarser k-mesh. In choosing the deepest minimum, one more within 0.15 eV of the lowest was also compared on the finer one.", "lab_check": "The barriers are unchecked, as we found no measured one for a metal's passage through a known opening. Against related measurements, mostly on supported sheets or bulk crystals, r²SCAN+rVV10 missed two of our marks. Taking a top under the free atom's energy plus 0.3 eV as passable, it gave 4 of 5 reported outcomes (3 of them inferred with DFT's help), but not the only one that was blocked, Au at bilayer silica. For K on graphene it gave a binding 46% (0.46 eV) stronger, and a height just over 7% lower, than those on graphite, against marks of 25% and 7%. It met our marks on 6 bond lengths in graphene's holes (1.2% off on average; 4 are EXAFS fits of N-doped carbon powders) and on adatoms' sites and magnetism (5 of 6 right, but not Co's site).", "known_errors": "The search can miss a lower path or minimum. A second one, with other random starts and twice the effort, moved 5 of 58 random cases' barriers by over 0.1 eV: one down by 0.4 eV (53%), and four up by 8 to 14%. Another learned potential led DFT to a barrier over 0.1 eV lower in 2 of 27 (by 4 to 5%), and to such a deeper minimum in 1 of 28 (by 7% of its binding). Cells about twice as large moved 10 barriers by 0.05 eV on average (1.5% of their mean, but 45% of the smallest), and their binding energies by up to 7%, though the cases that depend most on the k-mesh weren't among them. In 4 cases VASP, on the same structures, differed by up to 0.02 eV in the barrier (at most 8%) and up to 0.13 eV in the binding energy (29% of that one).", "definitions": "A minimum counts if the guest has pulled none of the sheet's atoms from its place, or else only where no other was found. A landing is the lowest such one that an atom dropped from that side relaxed into, which can lie within the sheet, or at which the proposed paths stopped at over 2.2 Å from the middle on that side, if the way from there has the same top. A barrier is the path's top over that landing, so it leaves out the energy to get away again afterwards. The binding energy is the free atom's and the empty sheet's, less that of the deepest minimum that counts, which needn't lie on the path. A height is over the sheet's middle plane, as that lies about the atom. The solid metal is fcc Pt.", "doubts": ["Some of these results are doubtful; see the notes after them."], "empty_sheet": {"cell": "W27Se54", "unstrained_lattice_constant_A": 3.299, "faces_are_alike": true, "widest_straight_channel_radius_to_the_nuclei_A": 1.98, "cell_moment_muB": {"r²SCAN+rVV10": 0.0, "HSE06+rVV10": 0.0, "rev-vdW-DF2": 0.0, "RPBE": 0.0}, "highest_filled_and_lowest_empty_level_from_the_upper_vacuum_eV": {"r²SCAN+rVV10": [-5.41, -4.29], "HSE06+rVV10": [-5.66, -4.18]}}, "free_atom_moment_muB": {"r²SCAN+rVV10": 2.0, "HSE06+rVV10": 2.0, "rev-vdW-DF2": 2.0, "RPBE": 2.0}, "outcome": "A trap lies on the path, out of which the atom has to climb about 1.1 eV in r²SCAN+rVV10, more than the barrier from above. In r²SCAN+rVV10 the cell's moment is 0 μB at the upper landing and 2 at the top, so the barrier assumes that the spin changes freely on the way.", "energies": {"barrier_from_above_eV": {"r²SCAN+rVV10": 1.0, "HSE06+rVV10": 1.03, "rev-vdW-DF2": 1.11, "RPBE": 1.42}, "binding_energy_eV": {"r²SCAN+rVV10": 3.21, "HSE06+rVV10": 3.05, "rev-vdW-DF2": 3.04, "RPBE": 1.82}, "top_over_the_free_atom_eV": {"r²SCAN+rVV10": -2.04, "HSE06+rVV10": -1.88, "rev-vdW-DF2": -1.9, "RPBE": -0.67}, "top_over_the_deepest_minimum_eV": {"r²SCAN+rVV10": 1.16, "HSE06+rVV10": 1.17, "rev-vdW-DF2": 1.14, "RPBE": 1.16}, "deepest_minimum_over_the_solid_metal_eV": {"r²SCAN+rVV10": 2.9}, "top_over_the_solid_metal_eV": {"r²SCAN+rVV10": 4.07}}, "agreement": {"barrier_from_above": "The 4 functionals span 0.42 eV (42% of r²SCAN+rVV10's value), and agree on the sign.", "binding_energy": "The 4 functionals span 1.39 eV (43% of r²SCAN+rVV10's value), and agree on the sign.", "top_over_the_free_atom": "The 4 functionals span 1.37 eV (67% of r²SCAN+rVV10's value), and agree on the sign."}, "landing_from_above": {"height_A": 2.68, "nearest_neighbours_A": {"Se": [2.42, 2.42, 2.42], "W": [2.67]}, "guest_hirshfeld_moment_muB": 0.0, "guest_bader_charge_e": -0.17, "largest_move_of_a_sheet_atom_A": 0.22, "cell_moment_muB": {"r²SCAN+rVV10": 0.0, "HSE06+rVV10": 0.0, "rev-vdW-DF2": 0.0, "RPBE": 0.0}, "highest_filled_and_lowest_empty_level_from_the_upper_vacuum_eV": {"r²SCAN+rVV10": [-5.24, -4.21], "HSE06+rVV10": [-5.49, -4.11]}}, "deepest_minimum": {"height_A": 1.06, "nearest_neighbours_A": {"W": [2.35, 2.6, 2.67], "Se": [2.41, 2.44, 2.6]}, "guest_hirshfeld_moment_muB": 0.0, "guest_bader_charge_e": -0.52, "sheet_bonds_opened": ["Se–W from 2.56 to 3.60 Å"], "largest_move_of_a_sheet_atom_A": 0.79, "cell_moment_muB": {"r²SCAN+rVV10": 0.0, "HSE06+rVV10": 0.0, "rev-vdW-DF2": 0.0, "RPBE": 0.0}, "highest_filled_and_lowest_empty_level_from_the_upper_vacuum_eV": {"r²SCAN+rVV10": [-5.33, -4.31], "HSE06+rVV10": [-5.57, -4.2]}}, "top_of_the_path": {"height_A": -1.04, "nearest_neighbours_A": {"Se": [2.39, 2.42, 2.67], "W": [2.47, 2.72, 2.77]}, "guest_hirshfeld_moment_muB": 0.06, "guest_bader_charge_e": -0.42, "sheet_bonds_opened": ["Se–W from 2.56 to 3.16 Å", "Se–W from 2.56 to 4.13 Å"], "largest_move_of_a_sheet_atom_A": 1.03, "cell_moment_muB": {"r²SCAN+rVV10": 2.0, "HSE06+rVV10": 2.0, "rev-vdW-DF2": 0.0, "RPBE": 0.0}, "about_the_moments": "On the finer k-mesh r²SCAN+rVV10 gives the cell 0.0 μB, so these moments, and the splitting of any levels, come partly from the coarser one.", "highest_filled_and_lowest_empty_level_from_the_upper_vacuum_eV": {"r²SCAN+rVV10": [-5.18, -4.92], "HSE06+rVV10": [-5.43, -4.8]}, "energy_of_bending_the_sheet_alone_eV": 4.9}, "path": {"about": "From above to below, in r²SCAN+rVV10, without the finer mesh. Energies count from the landing from above, and the images' include the smearing's entropy.", "steps": [{"minimum_eV": 0.0, "height_A": 2.68, "nearest_neighbours_A": {"Se": [2.42, 2.42, 2.42], "W": [2.67]}}, {"hop": "climbed", "top_eV": 0.49, "images_height_A": [2.68, 2.39, 1.93, 1.42, 1.05, 1.06], "images_eV": [0.0, 0.18, 0.49, 0.03, -0.2, -0.21], "images_cell_moment_muB": [0, 0, 0, 0, 0, 0]}, {"minimum_eV": -0.21, "height_A": 1.06, "nearest_neighbours_A": {"W": [2.35, 2.6, 2.67], "Se": [2.41, 2.44, 2.6]}}, {"hop": "climbed", "top_eV": 0.89, "images_height_A": [1.06, 1.06, 1.07, 0.61, 0.34, 0.0], "images_eV": [-0.21, -0.19, 0.9, 0.18, 0.25, -0.12], "images_cell_moment_muB": [0.0, 0.0, 0.0, 0.0, 0.0, 0.0], "its_dips_relaxed": [{"minimum_eV": 0.16, "height_A": 0.56, "nearest_neighbours_A": {"Se": [2.44, 2.52, 2.53, 2.71], "W": [2.65, 2.67, 2.68]}}]}, {"minimum_eV": -0.12, "height_A": 0.0, "nearest_neighbours_A": {"Se": [2.42, 2.42, 2.54, 2.54], "W": [2.53, 2.76, 2.76]}}, {"hop": "climbed", "top_eV": 0.9, "images_height_A": [0.0, -0.51, -1.04, -1.09, -1.06], "images_eV": [-0.12, 0.17, 0.9, 0.07, -0.21], "images_cell_moment_muB": [0.0, 0.0, 2.0, 0.0, 0.0]}, {"minimum_eV": -0.21, "height_A": -1.06, "nearest_neighbours_A": {"W": [2.35, 2.6, 2.68], "Se": [2.41, 2.44, 2.6]}}, {"hop": "climbed", "top_eV": 0.49, "images_height_A": [-1.06, -1.42, -1.93, -2.41, -2.68], "images_eV": [-0.21, 0.02, 0.49, 0.17, 0.0], "images_cell_moment_muB": [0, 0, 0, 0, 0]}, {"minimum_eV": 0.0, "height_A": -2.68, "nearest_neighbours_A": {"Se": [2.42, 2.42, 2.42], "W": [2.67]}}], "higher_paths_tops_eV": [0.98, 1.23]}, "structures": {"about": "Cartesian positions in Å, from r²SCAN+rVV10, of the guest and of 24 of the sheet's atoms about its way.", "cell": [[15.44, 8.914, 0.0], [-15.44, 8.914, 0.0], [0.0, 0.0, 17.0]], "empty": ["W 0.00 1.98 0.00", "Se 1.72 0.99 1.62", "Se 1.72 0.99 -1.62", "W -3.43 -3.96 0.00", "Se -1.72 -4.95 1.62", "Se -1.72 -4.95 -1.62", "W 0.00 -3.96 0.00", "Se 1.72 -4.95 1.62", "Se 1.72 -4.95 -1.62", "W -1.72 -0.99 0.00", "Se 0.00 -1.98 1.62", "Se 0.00 -1.98 -1.62", "W 3.43 -3.96 0.00", "W 1.72 -0.99 0.00", "Se 3.43 -1.98 1.62", "Se 3.43 -1.98 -1.62", "W -5.15 -0.99 0.00", "Se -3.43 -1.98 1.62", "Se -3.43 -1.98 -1.62", "Se -5.15 0.99 1.62", "Se -5.15 0.99 -1.62", "W -3.43 1.98 0.00", "Se -1.72 0.99 1.62", "Se -1.72 0.99 -1.62"], "landing_from_above": ["Pt -1.72 -0.99 2.78", "W 0.03 2.01 0.02", "Se 1.74 1.00 1.64", "Se 1.71 0.99 -1.61", "W -3.44 -4.00 0.02", "Se -1.72 -4.98 1.64", "Se -1.72 -4.95 -1.61", "W 0.01 -4.00 0.02", "Se 1.74 -4.98 1.62", "Se 1.71 -4.95 -1.63", "W -1.72 -0.99 0.11", "Se 0.17 -2.08 1.72", "Se -0.03 -1.97 -1.54", "W 3.44 -3.96 -0.01", "W 1.75 -0.98 0.02", "Se 3.47 -1.99 1.62", "Se 3.43 -1.98 -1.63", "W -5.18 -0.98 0.02", "Se -3.60 -2.08 1.72", "Se -3.40 -1.97 -1.54", "Se -5.17 1.00 1.64", "Se -5.15 0.99 -1.61", "W -3.46 2.01 0.02", "Se -1.72 1.18 1.72", "Se -1.72 0.96 -1.54"], "deepest_minimum": ["Pt -1.82 -2.62 1.26", "W 0.02 2.06 -0.07", "Se 1.76 1.08 1.57", "Se 1.74 1.01 -1.67", "W -3.70 -4.10 0.24", "Se -1.72 -5.15 1.84", "Se -1.75 -4.88 -1.36", "W 0.19 -4.04 0.21", "Se 1.89 -5.05 1.73", "Se 1.72 -4.95 -1.59", "W -1.52 -0.66 0.00", "Se 0.45 -1.98 1.88", "Se 0.09 -2.00 -1.49", "W 3.48 -3.99 0.00", "W 1.82 -0.94 0.00", "Se 3.55 -1.97 1.59", "Se 3.46 -2.00 -1.64", "W -5.27 -0.99 0.11", "Se -4.06 -2.19 2.04", "Se -3.43 -1.96 -1.34", "Se -5.15 1.03 1.64", "Se -5.13 0.94 -1.59", "W -3.39 2.00 -0.01", "Se -1.65 1.19 1.65", "Se -1.70 1.14 -1.76"], "top_of_the_path": ["Pt -1.70 -2.41 -1.18", "W 0.05 2.11 0.02", "Se 1.72 0.96 1.60", "Se 1.74 1.02 -1.61", "W -3.65 -4.08 -0.14", "Se -1.68 -4.86 1.41", "Se -1.70 -5.01 -1.78", "W 0.24 -4.03 -0.20", "Se 1.77 -4.95 1.60", "Se 1.93 -5.07 -1.73", "W -2.61 -0.50 0.09", "Se -0.04 -1.91 1.27", "Se 0.57 -2.13 -1.97", "W 3.51 -4.01 -0.01", "W 1.89 -1.02 -0.07", "Se 3.50 -2.02 1.62", "Se 3.63 -2.03 -1.64", "W -5.33 -1.13 0.03", "Se -3.69 -2.19 1.65", "Se -3.99 -2.16 -1.84", "Se -5.03 0.96 1.62", "Se -5.06 0.98 -1.53", "W -3.34 2.22 0.03", "Se -1.68 1.20 1.70", "Se -1.67 1.17 -1.61"]}, "notes_on_the_results": {"doubts": ["The top is a crossing of two electronic states, and not a smooth saddle. Other functionals would put that crossing elsewhere, so their single points there are probably too low."]}, "run_times": ["relaxation with r²SCAN+rVV10 in our DFT code (3 atoms): 8 s on 8 vCPUs (AMD EPYC).", "starting structures, relaxed by the learned potential PET-MAD-S 1.6 (81 atoms): 47 s on 4 vCPUs (AMD EPYC).", "r²SCAN+rVV10 relaxations in our DFT code, with searches for lower electronic states, 16 runs (81 to 82 atoms): 143 to 1,066 s each on 16 vCPUs (AMD EPYC, AMD EPYC 9755, Intel Xeon).", "a search for resting places and paths, by the learned potential PET-MAD-S 1.6 (82 atoms): 886 s on 8 vCPUs (Intel Xeon).", "r²SCAN+rVV10 climbing elastic band in our DFT code, with a search for lower electronic states at its top, 12 runs (82 atoms): 747 to 12,707 s each on 16 vCPUs (AMD EPYC, AMD EPYC 9755, Intel Xeon).", "single points in our DFT code, with searches for lower electronic states, by r²SCAN+rVV10, rev-vdW-DF2, RPBE (82 atoms): 806 s on 32 vCPUs (AMD EPYC).", "single points in our DFT code, with searches for lower electronic states, by r²SCAN+rVV10, rev-vdW-DF2, RPBE, 5 runs (1 to 82 atoms): 229 to 4,658 s each on 16 vCPUs (AMD EPYC, AMD EPYC 9755, Intel Xeon 6975P-C).", "HSE06+rVV10 single point in our DFT code, started from r²SCAN+rVV10's, with searches for lower electronic states, 3 runs (82 atoms): 73 to 109 s each on one H100.", "single points in our DFT code, with searches for lower electronic states, by r²SCAN+rVV10 (81 atoms): 1,315 s on 16 vCPUs (AMD EPYC 9755).", "HSE06+rVV10 single point in our DFT code, started from r²SCAN+rVV10's, with searches for lower electronic states, 2 runs (1 to 81 atoms): 45 to 57 s each on one H200.", "r²SCAN+rVV10 relaxation of the solid metal in our DFT code (1 atoms): 10 s on 8 vCPUs (AMD EPYC)."]}